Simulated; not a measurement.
{"formula": "La2ScS3", "space_group": "P-3m1", "property": "relaxed structure and formation energy", "method": {"name": "r²SCAN", "program": "dft", "known_error": "On compounds other than oxides and halides in our tests, it missed measured formation enthalpies by 0.06 eV per atom and volumes by 1.6% on average. Its competing phases and elements may have used any of our builds. Put on one zero, their energies agreed within 0.13 meV per atom in nine of ten, but about one magnetic run in fifty ended in another state."}, "notes": ["A learned potential took the relaxation's first steps, and DFT finished it. No distortion of lower symmetry was looked for, except any that an order of spins or orbitals brings, so the crystal may be unstable against one.", "The hull is built from a list of measured and predicted phases of these elements, in the same method. Most of those were relaxed by a learned potential and then loosely by DFT, which in a few left the potential's cell as it was.", "In our tests the cohesive energies of 22 transition metals missed by 0.4 eV per atom on average, and a compound carries its elements' errors in proportion.", "The states at the Fermi level are averaged over about 0.1 eV.", "A label such as S1 counts that element's sites, in the structure's order.", "The formation energy is relative to double hcp La, hcp Sc (ferromagnetic in r²SCAN, unlike the real metal; the moments lower that metal by about 40 meV per Sc atom) and orthorhombic S₈.", "Our list of phases has no other structure of this formula, so none was compared."], "structure": {"cell": {"a": 3.967, "c": 10.006}, "sites": [["La", "2d", "1/3", "2/3", 0.3223], ["Sc", "1a", 0, 0, 0], ["S", "1b", 0, 0, 0.5], ["S", "2d", "1/3", "2/3", 0.8628]], "relaxed_in": "r²SCAN", "before_relaxation": {"source": "a calculated one from the Open Quantum Materials Database", "space_group": "P-3m1", "cell": {"a": 3.963, "c": 9.949}, "sites": [["La", "2d", "1/3", "2/3", 0.3223], ["Sc", "1a", 0, 0, 0], ["S", "1b", 0, 0, 0.5], ["S", "2d", "1/3", "2/3", 0.8619]]}}, "values": {"formation_energy_eV_per_atom": -2.285, "energy_above_hull_meV_per_atom": 46, "cohesive_energy_eV_per_atom": 5.74, "band_gap_eV": 0.0, "states_at_fermi_level_per_eV_per_atom": 0.54, "unenhanced_sommerfeld_coefficient_mJ_per_K2_per_mol_of_atoms": 1.26, "density_g_per_cm3": 5.1, "volume_Å3_per_atom": 22.73, "magnetic_order": "none", "dimensions_of_bonding": 3, "is_polar": false, "nearest_neighbours_Å": {"Sc–S": 2.67, "La–S": 2.9}, "neighbours": {"La": "6 S (3 at 2.90 and 3 at 2.95 Å), 3 Sc at 3.96 Å and 6 La at 3.97 Å [LaS₆ octahedron, angles 85 to 95°]", "Sc": "6 S at 2.67 Å [ScS₆ octahedron, angles 84 to 96°]", "S1": "6 La at 2.90 Å", "S2": "3 Sc at 2.67 Å and 3 La at 2.95 Å"}, "shortest_distances_of_other_pairs_Å": {"Sc–Sc": 3.97}, "lowest_mixture_of_other_formulas": [{"formula": "LaS", "space_group": "Fm-3m", "share_of_atoms": 0.667, "formation_energy_eV_per_atom": -2.435, "structure_is_from": "the Materials Project"}, {"formula": "ScS", "space_group": "P6_3/mmc", "share_of_atoms": 0.333, "formation_energy_eV_per_atom": -2.123, "structure_is_by_analogy": true}], "energy_above_that_mixture_meV_per_atom": 46}, "notes_on_the_results": {"notes": ["Through its 6 S, La shares edges with 9 La and 3 Sc, and corners with 3 La (La–S–La 180°) and 3 Sc. Through its 6 S, Sc shares edges with 6 La and 6 Sc, and corners with 6 La.", "No lower state came from starting with parallel or opposed spins."]}, "run_times": {"relaxation_and_ground_state": ["The learned potential PET-MAD, first guess at the structure, which DFT may not use (6 atoms): 14 s on 4 vCPUs (AMD EPYC).", "r²SCAN single point, 8 runs: from 8 s (6 atoms, 243 k-points, light settings) to 14 s (12 atoms, 144 k-points, spin-polarised, light settings) on 4 vCPUs (AMD EPYC), summing to 83 s.", "r²SCAN single point, 2 runs (12 atoms, 144 k-points, spin-polarised, light settings): 9 to 10 s each on 16 vCPUs (AMD EPYC).", "r²SCAN relaxation (6 atoms, 400 k-points, 5 steps): 17 s on 4 vCPUs (AMD EPYC).", "r²SCAN single point with band energies (6 atoms, 400 k-points, bands at 235 k-points): 16 s on 4 vCPUs (AMD EPYC).", "Together these used 14 vCPU-minutes."]}}